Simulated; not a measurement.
{"fragment": "SiH3OC(CH3)(CHC(CH3)(O))", "formula": "SiC5H10O2", "face": "Mo(110)", "about": "Part of a network of reactions for the thermal atomic layer deposition of Mo on itself. The slab was cut from the crystal at rev-vdW-DF2's lattice (a = 3.149 Å), and is 6.7 Å thick, with its lowest 50% of atoms held. In rev-vdW-DF2's tests of this slab with Cl, CO and an adatom, a finer k-mesh than the energies' moved an energy of adsorption by up to 0.03 eV (1.5%), a wider cell (where the site was the same) by 0.02 eV (0.8%), and more held layers by 0.02 eV (0.9%), where the percentages are of those energies' mean size. ", "method": "Plane-wave PAW DFT. rev-vdW-DF2 made the structures and vibrations, from starts that learned potentials proposed, and r²SCAN+rVV10, optB88-vdW and RPBE are single points on those structures. optB88-vdW is close kin to rev-vdW-DF2, so their agreement shows little, and RPBE has no dispersion, so it binds large fragments too weakly. A star marks what is adsorbed. Each fragment is alone in its cell on a clean face, where a film that grows is crowded and rough. Energies are electronic, with no zero-point energy unless they say so. The slab is Mo64, with its lowest 32 atoms held, in a cell of 1.12 nm² by 25 Å, with a dipole correction. Its k-mesh is 2×2 shifted for structures and 3×3 for energies, which are extrapolated from a Gaussian smearing of 0.2 eV. Each energy had a search for lower electronic states. rev-vdW-DF2's also tested for a magnet, and the other methods have spin only where it found one. Free molecules and solids were relaxed in rev-vdW-DF2 too, in cells and meshes of their own, and each method has one cutoff for them and the slab. Atoms count as bonded within 1.22 times the sum of their covalent radii plus 0.1 Å, and hollows of different stacking aren't told apart. Wavenumbers are with the slab held still, so by the reduced mass the stretch of a bond to one of its atoms is too low, by up to about half where that atom is much the lighter.", "search": "The learned potential PET-MAD relaxed 112 starts, which were made by bringing the free molecule down onto the face, and as that could put its centre on the slab, 72 more that were docked. It then tried 96 changes to the lowest. Another learned potential relaxed 144 more starts. DFT relaxed 5 of the proposed structures.", "known_errors": ["Against 9 binding energies of H, O and small molecules on Ru, Rh and Ir, derived from measurements, the mean absolute error was 0.33 eV (29% of the mean size) in rev-vdW-DF2, 0.49 (43%) in r²SCAN+rVV10, 0.33 (29%) in optB88-vdW and 0.29 (25%) in RPBE. In rev-vdW-DF2, all of them were too strong. RPBE's error is mostly that of NH₃ and two alkanes, which it binds too weakly or not at all. In rev-vdW-DF2, 7 differences between them of over 0.2 eV (0.61 on average) were 25% off, and 100% had the right sign. So rev-vdW-DF2 missed our pass mark (0.2 eV and 25%, with differences under 50% off and 85% right in sign). Trends between faces are barely tested. No measured case had a halogen, a precursor or a large ligand, or was on Mo or a compound.", "A random 75 early fragments were searched again, about three times as hard and from another seed. In rev-vdW-DF2 that found a state over 0.1 eV lower (3% of a mean formation energy) in 6 of them, by at most 0.8 eV. The larger ones among them had had about 50 to 65 starts on PET-MAD, where later ones have 112."], "first_starts_that_became_something_else_on_PET-MAD": {"SiH2OC(CH3)(CHC(CH3)(O))* + H*": 59, "SiHOC(CH3)(CHC(CH3)(O))* + 2 H*": 13, "SiOC(CH3)(CHC(CH3)(O))* + 3 H*": 13, "cyclo[C(CH3)(CHC(CH3)(O))OSiH2]* + H*": 1}, "adsorption_energy_eV": {"reaction": "SiH3OC(CH3)(CHC(CH3)(O))(g) → SiH3OC(CH3)(CHC(CH3)(O))*", "rev-vdW-DF2": -4.38, "r²SCAN+rVV10": -4.87, "optB88-vdW": -4.21, "RPBE": -2.34, "range": "2.53 eV, 64% of their mean size (0.66 eV without RPBE)", "signs": "agree"}, "formation_energy_eV": {"reaction": "5 CH4(g) + 2 H2O(g) + SiH4(g) → SiH3OC(CH3)(CHC(CH3)(O))* + 9 H2(g)", "rev-vdW-DF2": 0.76, "r²SCAN+rVV10": 0.96, "optB88-vdW": 0.78, "RPBE": 3.87, "range": "3.11 eV, 195% of their mean size (0.20 eV without RPBE)", "signs": "agree"}, "desorption": {"about": "Whole, by detailed balance with an ideal gas, assuming that every collision sticks with no barrier, on 15 sites a nm². It may react sooner. The adsorbate's atoms vibrate harmonically on a rigid slab, with imaginary modes and those under 50 cm⁻¹ raised to that, which understates the entropy of what is loosely bound.", "°C": [200, 300, 400], "rev-vdW-DF2_zero_point_change_on_adsorbing_eV": -0.12, "free_energy_of_adsorption_at_10_Pa_eV": {"rev-vdW-DF2": [-2.93, -2.6, -2.28], "r²SCAN+rVV10": [-3.41, -3.09, -2.77], "optB88-vdW": [-2.76, -2.43, -2.11], "RPBE": [-0.88, -0.56, -0.24]}, "log10_rate_constant_per_s": {"rev-vdW-DF2": [-27.3, -19.1, -13.3], "r²SCAN+rVV10": [-32.5, -23.3, -16.9], "optB88-vdW": [-25.5, -17.6, -12.0], "RPBE": [-5.6, -1.1, 2.0], "range": [26.9, 22.2, 18.9], "range_without_RPBE": [7.0, 5.7, 4.9]}}, "in_rev-vdW-DF2": {"bonded": "C to 1 Mo (×2); O to 2 Mo; C to 2 Mo; Si to 4 Mo; H to 1 Mo (×2)", "bonds_to_the_slab_Å": {"C5–Mo(s)": [2.23], "O6–Mo(s)": [2.1, 2.19], "C7–Mo(s)": [2.48, 2.49], "C9–Mo(s)": [2.27], "Si15–Mo(s)": [2.57, 2.58, 3.0, 3.06], "H16–Mo(s)": [1.81], "H18–Mo(s)": [1.8]}, "own_bonds_Å": {"C1–C5": 1.51, "C5–O6": 1.42, "C5–C7": 1.46, "C7–C9": 1.47, "C9–C10": 1.52, "C9–O14": 1.42, "O14–Si15": 1.69, "Si15–H16": 1.75, "Si15–H17": 1.5, "Si15–H18": 1.76}, "bader_charge_e": -1.68, "bader_charges_e": {"C1": 0.04, "C5": 0.26, "O6": -1.08, "C7": -0.23, "C9": 0.29, "C10": 0.03, "O14": -1.3, "Si15": 1.87}, "work_function_eV": {"clean": 4.84, "with_it": 4.55}, "d_band_centre_of_the_bonded_atoms_when_clean_eV": -0.21, "largest_move_of_a_slab_atom_Å": 0.18, "wavenumbers_cm-1": "81 106 115 135 173 192 196 220 229 231 262 289 322 373 381 389 420 431 478 521 598 691 704 746 768 814 875 938 952 970 991 1005 1017 1053 1099 1180 1205 1334 1347 1349 1392 1412 1426 1431 1564 1590 2105 2898 2904 2960 2962 3002 3011 3016", "poses_and_their_eV_above_it_on_the_structures_mesh": [["C to 1 Mo (×2); O to 2 Mo; C to 2 Mo; Si to 4 Mo; H to 1 Mo (×2)", 0.0], ["C to 1 Mo (×2); O to 3 Mo; Si to 3 Mo; H to 1 Mo (×2)", 0.11]], "structure_Å": "C1 0.00 0.00 3.16; H2 -0.25 -1.05 3.38; H3 0.36 0.48 4.09; H4 -0.92 0.52 2.83; C5 1.06 0.07 2.09; O6 1.32 1.39 1.64; C7 2.23 -0.80 2.20; H8 2.02 -1.77 2.65; C9 3.61 -0.36 2.40; C10 3.93 0.97 3.07; H11 5.00 1.19 2.96; H12 3.71 0.88 4.15; H13 3.35 1.82 2.69; O14 4.40 -1.35 3.04; Si15 5.56 -2.14 2.10; H16 6.55 -0.72 1.88; H17 6.42 -2.76 3.15; H18 4.66 -3.63 1.84; Mo(s) 0.97 -0.85 0.06; Mo(s) 2.81 1.77 0.08; Mo(s) 0.02 1.84 0.05; Mo(s) 3.68 -0.81 0.18; Mo(s) 4.61 -3.38 0.06; Mo(s) 6.45 -0.82 0.07; Mo(s) 7.39 -3.41 0.01"}, "doubts": ["Some of these results are doubtful; see the notes after them."], "notes_on_the_results": {"doubts": ["In DFT 3 of its 5 starts didn't stay whole, and the lowest of those became SiH2OC(CH3)(CHC(CH3)(O))* + H*, so this minimum may be a high and short-lived one, whose energy is no guide to how strongly the face binds it."]}, "run_times": ["a search for a fragment's poses with the learned potential PET-MAD (82 atoms): 867 s on 16 vCPUs (AMD EPYC).", "relaxations with a learned potential, and not DFT (82 atoms): 65 s on one shared H100.", "rev-vdW-DF2 relaxation of a slab, 6 runs (64 to 82 atoms): 29 to 393 s each on 16 vCPUs (AMD EPYC, Intel Xeon).", "rev-vdW-DF2 single point on a slab, with a search for lower electronic states, 3 runs (64 to 82 atoms): 20 to 530 s each on 16 vCPUs (AMD EPYC, Intel Xeon).", "r²SCAN+rVV10 single point on a slab, with a search for lower electronic states, 2 runs (64 to 82 atoms): 166 to 499 s each on 16 vCPUs (AMD EPYC, Intel Xeon).", "optB88-vdW single point on a slab, with a search for lower electronic states, 2 runs (64 to 82 atoms): 41 to 181 s each on 16 vCPUs (AMD EPYC, Intel Xeon).", "RPBE single point on a slab, with a search for lower electronic states, 2 runs (64 to 82 atoms): 45 to 58 s each on 16 vCPUs (AMD EPYC).", "rev-vdW-DF2 force constants of an adsorbate by finite differences in the DFT code, 3 runs (82 atoms): 475 to 1,665 s each on 16 vCPUs (AMD EPYC, Intel Xeon)."]}